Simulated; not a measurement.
{"formula": "CaSb3O4Br3", "space_group": "I4mm", "property": "orbital make-up of the electronic states", "method": {"name": "r²SCAN+rVV10, with Löwdin's projections of the states", "program": "our DFT code", "known_error": "In our tests on 61 crystals, our DFT code and VASP agreed within 0.05 eV on a centre and 1 point on a share nine times in ten, but another choice of orbitals often changes a share by 10 to 60% of itself, and typically moves a centre by 0.1 eV, or by 0.3 for an early metal's d and 0.7 for a metal's p."}, "notes": ["Our DFT code projects the states on free atoms' orbitals, made orthogonal by Löwdin's method, and our own script averages over energy, so counts and shares are approximate.", "A shell's centre is the mean energy of the middle 80% of its filled states, over all its element's atoms, and its marks are the means around their 10% and 90% points. Its count includes its share of the bonds, so a formally empty shell has one too.", "What a shell has below the lowest energy that is counted, as in the 2s bands of N, O and F, is left out, so its count can be short.", "Energies are from the valence-band top, and states are counted down to −12 eV, or −17 for Sb 5s. A shell may have gaps between its marks, so its centre is a mean and needn't be a level. Weight in a distant band can pull a mark far out, and the centre too.", "The shares of the highest filled and the lowest empty state are means over any states that are degenerate with them. Those within 0.3 eV can differ, since a flatter band nearby can outweigh that state.", "The rest of the states lies in shells that aren't named, such as most elements' outer s, or in no orbital, as between the atoms. Most metals' empty p shells aren't projected on, so their neighbours' counts and shares take in part of that weight.", "The empty d shell of Ca is projected on for the shares, and not for the counts.", "The d shell of Ca is wide enough to take in part of the neighbours' states, so its weight in the filled states can be too high.", "These states are calculated without spin–orbit coupling, which would split Br 4p and Sb 5p.", "The remaining notes are on the crystal's structure and ground state.", "The gap in r²SCAN+rVV10 is typically 20 to 30% too narrow, by our tests."], "values": {"filled_shells": {"Sb 5s": {"electrons_per_atom": 1.7, "centre_eV": -7.24, "lower_mark_eV": -10.5, "upper_mark_eV": -1.0}, "Sb 5p": {"electrons_per_atom": 1.5, "centre_eV": -4.56, "lower_mark_eV": -7.0, "upper_mark_eV": -1.4}, "O 2p": {"electrons_per_atom": 5.0, "centre_eV": -3.87, "lower_mark_eV": -7.9, "upper_mark_eV": -1.1}, "Br 4p": {"electrons_per_atom": 5.5, "centre_eV": -2.26, "lower_mark_eV": -4.3, "upper_mark_eV": -1.0}}, "shares_within_0.3_eV_of_the_valence_band_top_percent": {"O 2p": 45, "Br 4p": 19, "Sb 5s": 17, "Sb 5p": 15, "Ca 3d": 1, "the rest": 3}, "shares_within_0.3_eV_of_the_conduction_band_bottom_percent": {"Sb 5p": 73, "O 2p": 3, "Sb 5s": 2, "Br 4p": 2, "the rest": 19}, "shares_of_the_highest_filled_state_percent": {"O 2p": 45, "Sb 5s": 20, "Sb 5p": 18, "Br 4p": 14, "Ca 3d": 1, "the rest": 2}, "shares_of_the_lowest_empty_state_percent": {"Sb 5p": 76, "Sb 5s": 2, "Br 4p": 1, "the rest": 21}}, "structure": {"cell": {"a": 3.795, "c": 29.187}, "sites": [["Ca", "2a", 0, 0, 0], ["Sb", "2a", 0, 0, 0.2756], ["Sb", "2a", 0, 0, 0.4215], ["Sb", "2a", 0, 0, 0.6926], ["O", "4b", 0, 0.5, 0.2354], ["O", "4b", 0, 0.5, 0.4524], ["Br", "2a", 0, 0, 0.1419], ["Br", "2a", 0, 0, 0.5505], ["Br", "2a", 0, 0, 0.8313]], "relaxed_in": "r²SCAN+rVV10", "starting_structure": "a calculated one, made by putting other elements into a structure from the Materials Project or the Crystallography Open Database and relaxing it with the learned potential PET-OMat"}, "ground_state": {"method": "r²SCAN+rVV10", "program": "our DFT code", "energy_above_hull_meV_per_atom": 36, "magnetic_order": "none"}, "run_times": {"this_property": ["Our DFT code, r²SCAN+rVV10 single point with density of states, 2 runs (11 atoms, 7×7×7 k-mesh, 15×15×15 k-mesh for the density of states): 65 to 82 s each on 16 vCPUs (Intel Xeon).", "Of these, the runs added for the analysis of the shells (methods run: r²SCAN+rVV10) used 17 vCPU-minutes.", "Of these, the runs added for the analysis of the band edges (methods run: r²SCAN+rVV10) used 22 vCPU-minutes.", "A calculation may also rest on runs that weren't added for it."]}}